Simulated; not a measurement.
{"formula": "Y2SiO4Se", "space_group": "Pbcm", "property": "refractive index and optical absorption", "method": {"name": "r²SCAN by independent particles, moved to HSE06's gap, without excitons, local fields, phonons or spin–orbit coupling", "program": "dft", "known_error": "In our tests on 54 crystals with direct gaps over 1.2 eV, it missed the refractive index measured below the gap by 3% on average, while Abbe numbers were about a quarter too high, and absorption near the edge was often only half the measured."}, "notes": ["The onsets share the error of HSE06's gap. In our tests on 150 semiconductors to which it gave 1 to 4 eV, HSE06 missed the measured gap by 0.3 eV on average, and was up to about 1 eV too narrow in ionic ones.", "Coordinates of k are in the reciprocal axes of the conventional cell.", "The remaining notes are on the crystal's structure and ground state.", "The gap in r²SCAN is typically 20 to 30% too narrow, by our tests."], "values": {"refractive_index_at_long_wavelengths": 2.16, "electronic_permittivity": 4.65, "refractive_index_at_589_nm": 2.23, "refractive_index_at_589_nm_by_polarisation": {"along a": 2.25, "along b": 2.24, "along c": 2.21}, "birefringence_at_long_wavelengths": 0.038, "birefringence_at_589_nm": 0.043, "abbe_number": 20, "onset_of_direct_absorption_at_1_per_μm_eV": 3.74, "onset_above_band_gap_eV": 0.13, "onset_of_direct_absorption_at_10_per_μm_eV": 3.86, "direct_absorption_at_589_nm_per_μm": 0, "efficiency_of_an_ideal_solar_cell_0.5_μm_thick_by_direct_absorption_percent": 0.5}, "structure": {"cell": {"a": 6.01, "b": 6.942, "c": 10.796}, "sites": [["Y", "4c", 0.1082, 0.25, 0], ["Y", "4d", 0.3688, 0.5292, 0.25], ["Si", "4c", 0.6128, 0.25, 0], ["O", "8e", 0.2244, 0.5693, 0.0315], ["O", "8e", 0.4467, 0.2396, 0.6201], ["Se", "4d", 0.0751, 0.8738, 0.25]], "relaxed_in": "r²SCAN", "starting_structure": "a calculated one from the Open Quantum Materials Database"}, "ground_state": {"method": "r²SCAN", "program": "dft", "energy_above_hull_meV_per_atom": 0, "magnetic_order": "none"}, "notes_on_the_results": {"notes": ["Every transition is moved up by 0.57 eV, which makes the least direct gap 3.65 eV, as in HSE06. The band gap in HSE06 is 3.60 eV, and without phonons nothing is absorbed between the two.", "The transition across r²SCAN's least direct gap, at the zone-boundary point k = (0.5, 0, 0), is forbidden or nearly so: its Kane energy 2|p|²/m is under 0.01 eV. The first transition at that point whose mean Kane energy is 1 eV or more lies 0.46 eV higher.", "Some polarisation reaches 1 per μm at 3.70 eV, and at 4.06 eV all of them do, a spread of 0.36 eV. By axis, it is first reached at 3.83 eV along a, 3.70 eV along b and 4.06 eV along c.", "Up to 11 eV, the mean ε₂, smoothed, has peaks of 1.9 at 4.0 eV, 8.5 at 6.2 eV and 4.7 at 10.1 eV."]}, "run_times": {"this_property": ["HSE06 single point with band energies (32 atoms, 18 k-points, bands at 6 k-points): 42 s on 16 vCPUs (AMD EPYC).", "r²SCAN single point with independent-particle optics, 2 runs (32 atoms, 36 k-points): 43 s (1 k-point for the optics, 91 empty bands) and 17 min (136 empty bands) on 4 vCPUs (AMD EPYC).", "Together these used 82 vCPU-minutes."]}}